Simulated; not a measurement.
{"formula": "Ba5Nb2O10", "space_group": "Cmc2_1", "property": "lattice thermal conductivity", "of": {"temperature_K": 300}, "method": {"name": "harmonic phonons by finite displacements in r²SCAN", "program": "Our DFT code for the forces and phonopy 4.13 for the interpolation, with our own scripts for the force constants and sums", "known_error": "In our tests of r²SCAN, 11 of 136 crystals with a measured structure had an imaginary mode, and in 7 crystals whose lowest mode was at 20i to 73i cm⁻¹, VASP's lay within 9 cm⁻¹ of it."}, "notes": ["Wavevectors q are in the reciprocal axes of the conventional cell. After ≡ comes the shortest equivalent one.", "The remaining notes are on the crystal's structure and ground state.", "In a wide-gap oxide of Ti, V, Nb, Ta, Mo or W, the gap in r²SCAN is typically 0 to 15% below the measured edge of absorption, by our tests."], "caution": "Some of these results are doubtful; see the notes after them.", "values": {"conductivity_W_per_m_K": null}, "structure": {"cell": {"a": 6.045, "b": 10.603, "c": 18.197}, "sites": [["Ba", "4a", 0, 0.0038, 0], ["Ba", "4a", 0, 0.0047, 0.2302], ["Ba", "4a", 0, 0.3111, 0.3874], ["Ba", "4a", 0, 0.3245, 0.6139], ["Ba", "4a", 0, 0.3477, 0.8425], ["Nb", "4a", 0, 0.3356, 0.0355], ["Nb", "4a", 0, 0.3407, 0.1967], ["O", "4a", 0, 0.071, 0.366], ["O", "4a", 0, 0.193, 0.1272], ["O", "4a", 0, 0.4769, 0.9734], ["O", "4a", 0, 0.4874, 0.7332], ["O", "8b", 0.2218, 0.407, 0.1109], ["O", "8b", 0.2289, 0.2373, 0.9904], ["O", "8b", 0.2398, 0.2847, 0.2549]], "relaxed_in": "r²SCAN", "starting_structure": "a calculated one from the Alexandria database"}, "ground_state": {"method": "r²SCAN", "program": "our DFT code", "energy_above_hull_meV_per_atom": 17, "magnetic_order": "none"}, "notes_on_the_results": {"notes": ["No conductivity was calculated, since the Boltzmann equation needs every phonon to be real.", "There are imaginary modes at 6 of the 6 wavevectors that were calculated. The lowest calculated mode is 78i cm⁻¹ at the zone-boundary point q = (1, 0, 0) ≡ (0, 1, 0). It has 65% of its kinetic energy on O and 33% on Ba, and moves the atoms mostly along a. O moves furthest. So the crystal would distort at 0 K, unless zero-point motion prevents it. Heat can make such a structure stable, which harmonic phonons can't show."]}, "run_times": {"this_property": ["Our DFT code, r²SCAN single point, 259 runs: from 25 s (34 atoms, 64 k-points) to 92 s (68 atoms, 32 k-points) on 16 vCPUs (AMD EPYC), summing to 4.3 h.", "Our DFT code, r²SCAN DFPT permittivity and Born charges with their ground state (34 atoms, 24 k-points, further k-points of its own for the field's response): 42 s on 16 vCPUs (AMD EPYC).", "phonopy, phonon spectrum and thermal properties from given force constants (34 atoms): 19 s on 4 vCPUs (Intel Xeon).", "phonopy, phonon density of states from given force constants (34 atoms): 4 s on 4 vCPUs (AMD EPYC).", "Together these used 68 vCPU-hours."]}}